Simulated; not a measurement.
{"formula": "InCl3", "space_group": "C2/m", "property": "relaxed structure and ground state", "method": {"name": "rev-vdW-DF2", "program": "VASP 6.6.1", "in_general": "The crystal is relaxed with density functional theory in VASP, a plane-wave PAW code, using rev-vdW-DF2, a nonlocal van der Waals functional, with spin. DFT starts from a learned potential's guess (PET-MAD or PET-OMat) where that lies near the starting structure, and from the starting structure too where the guess goes far. A few collinear magnetic orders are tried wherever a moment survives, and the relaxation keeps the starting symmetry unless such an order lowers it. All this is at 0 K, for perfectly ordered crystals, without zero-point energy, spin–orbit coupling or a Hubbard U. VASP gives the energies, forces and stresses, and our own optimiser moves the atoms and the cell, with the stress corrected for the finite cutoff."}, "values": {"volume_Å3_per_atom": 26.74, "density_g_per_cm3": 3.43, "formation_energy_eV_per_atom": -1.264, "band_gap_eV": 3.24, "least_direct_gap_eV": 3.31, "magnetic_order": "none"}, "structure": {"cell": {"a": 6.451, "b": 11.159, "c": 6.306, "beta": 109.52}, "sites": [["In", "4g", 0, 0.1664, 0], ["Cl", "4i", 0.2277, 0, 0.2468], ["Cl", "8j", 0.2461, 0.1747, 0.7573]], "relaxed_in": "rev-vdW-DF2", "starting_structure": "a calculated one from the Materials Cloud three-dimensional crystals database, as copied in the data set Massive Atomic Diversity", "before_relaxation": {"space_group": "C2/m", "cell": {"a": 6.454, "b": 11.174, "c": 6.597, "beta": 108.52}, "sites": [["In", "4g", 0, 0.1666, 0], ["Cl", "4i", 0.2167, 0, 0.2319], ["Cl", "8j", 0.2466, 0.1786, 0.7694]]}}, "notes_on_the_results": {"notes": ["Relaxed InCl₃: space group C2/m, 8 atoms in the primitive cell, 26.74 Å³ per atom, 3.43 g/cm³", "Neighbours: In has 6 Cl at 2.55 Å [InCl₆ octahedron, angles 86 to 93°]. Cl1 has 2 In at 2.55 Å (94° apart). Cl2 has 2 In at 2.55 Å (94° apart). The shortest In–In distance is 3.71 Å.", "The strongest bonds, judged by their lengths, form layers, and the shortest contact between those is Cl–Cl at 3.67 Å.", "Formation energy: −1.264 eV per atom, from tetragonal In (space group I4/mmm) and Cl₂ molecules.", "Magnetism: no moments survive from a start with parallel spins.", "Band gap (rev-vdW-DF2): 3.24 eV, indirect, from the zone-boundary point k = (0, 1, 0) to Γ. The least direct gap is 3.31 eV, at Γ. Here k is in the reciprocal axes of the conventional cell."]}, "run_times": {"this_calculation": ["VASP, rev-vdW-DF2 single point (8 atoms, 3×3×3 k-mesh, spin-polarised, light settings): 43 s on 16 vCPUs (AMD EPYC).", "The learned potential PET-OMat, finite-difference Hessian to precondition DFT's relaxation, 2 runs (8 atoms): 12 to 14 s each on 4 vCPUs (Intel Xeon).", "VASP, rev-vdW-DF2 relaxation, 2 runs (8 atoms, 5 steps): 2.9 min (3×3×3 k-mesh) and 5.8 min (96 k-points) on 16 vCPUs (AMD EPYC).", "VASP, rev-vdW-DF2 single point with band energies (8 atoms, 40 k-points, bands at 138 k-points): 2.7 min on 16 vCPUs (AMD EPYC).", "Together these used 3.2 vCPU-hours."]}}